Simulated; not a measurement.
{"formula": "GdBiO2I2", "space_group": "P4mm", "property": "band gap", "method": {"name": "HSE06, without phonons or spin–orbit coupling, but for the values that name the coupling", "program": "dft", "known_error": "In our tests on 56 compounds of Tl, Pb or Bi, HSE06 without spin–orbit coupling missed the measured gap by 0.5 eV on average, and was usually too wide."}, "notes": ["Whether the gap is direct is judged in the zone of the magnetic cell, which is twice as large as the crystal's primitive cell and folds its bands.", "That is with the moments along c, and is only an estimate, since a magnet's band edges may be other states in the two methods.", "The remaining notes are on the crystal's structure and ground state.", "r²SCAN+rVV10 can choose the wrong magnetic order, or give one to a crystal that really has none."], "structure": {"cell": {"a": 3.977, "c": 9.212}, "sites": [["Gd", "1a", 0, 0, 0], ["Bi", "1b", 0.5, 0.5, 0.2542], ["O", "2c", 0.5, 0, 0.1226], ["I", "1a", 0, 0, 0.4579], ["I", "1b", 0.5, 0.5, 0.8003]], "relaxed_in": "r²SCAN+rVV10", "starting_structure": "a calculated one from the Open Quantum Materials Database"}, "values": {"band_gap_eV": 2.59, "gap_type": "indirect", "least_direct_gap_eV": 3.05, "band_gap_with_spin_orbit_eV": 2.08}, "ground_state": {"method": "r²SCAN+rVV10", "program": "dft", "energy_above_hull_meV_per_atom": 12, "band_gap_eV": 2.16, "band_gap_with_spin_orbit_eV": 1.65, "magnetic_order": "antiferromagnetic"}, "notes_on_the_results": {"notes": ["The gap with spin–orbit coupling is HSE06's, less the 0.51 eV that the coupling takes from the gap in r²SCAN+rVV10 on this structure."]}, "run_times": {"this_property": ["HSE06 single point, 2 runs (12 atoms, 32 k-points, spin-polarised): 31 to 35 s each on 16 vCPUs (Intel Xeon).", "PBEsol+U single point (12 atoms, 8 k-points, spin-polarised): 9 s on 4 vCPUs (Intel Xeon).", "Together these used 18 vCPU-minutes."]}}